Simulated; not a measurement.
{"formula": "Pd2PtAl", "space_group": "Fmmm", "property": "relaxed structure and formation energy", "method": {"name": "r²SCAN", "program": "our DFT code", "known_error": "On alloys and other crystals with few anions or none in our tests, it missed measured formation enthalpies by 0.05 eV per atom and volumes by 1.5% on average. Its competing phases and elements may have used any of our builds. Put on one zero, their energies agreed within 0.13 meV per atom in nine of ten, but about one magnetic run in fifty ended in another state."}, "notes": ["A learned potential took the relaxation's first steps, and DFT finished it. No distortion of lower symmetry was looked for, except any that an order of spins or orbitals brings, so the crystal may be unstable against one.", "The values with spin–orbit coupling rest on a further run, with no atom moved. All the others leave it out. In our tests on six compounds, our DFT code and VASP differed by 0.01 eV per atom on average in the coupling's effect on the formation energy.", "The hull is built from a list of measured and predicted phases of these elements, in the same method. Most of those were relaxed by a learned potential and then loosely by DFT, which in a few left the potential's cell as it was.", "In our tests the cohesive energies of 22 transition metals missed by 0.4 eV per atom on average, and a compound carries its elements' errors in proportion.", "The states at the Fermi level are averaged over about 0.1 eV.", "A label such as Pd1 counts that element's sites, in the structure's order.", "The formation energy is relative to fcc Pd (ferromagnetic in r²SCAN, unlike the real metal; the moments lower that metal by about 10 meV per Pd atom), fcc Pt and fcc Al.", "Our list of phases has no other structure of this formula, so none was compared."], "values": {"formation_energy_eV_per_atom": -0.674, "energy_above_hull_meV_per_atom": 15, "cohesive_energy_eV_per_atom": 5.04, "band_gap_eV": 0.0, "states_at_fermi_level_per_eV_per_atom": 0.51, "unenhanced_sommerfeld_coefficient_mJ_per_K2_per_mol_of_atoms": 1.2, "density_g_per_cm3": 12.34, "volume_Å3_per_atom": 14.63, "magnetic_order": "none", "formation_energy_with_spin_orbit_eV_per_atom": -0.66, "band_gap_with_spin_orbit_eV": 0.0, "states_at_fermi_level_with_spin_orbit_per_eV_per_atom": 0.55, "dimensions_of_bonding": 3, "is_polar": false, "nearest_neighbours_Å": {"Pd–Al": 2.51, "Pt–Al": 2.51}, "neighbours": {"Pd1": "4 Al at 2.70 Å, 4 Pd at 2.79 Å and 4 Pt at 2.81 Å [distorted cuboctahedron]", "Pd2": "4 Al (2 at 2.51 and 2 at 3.07 Å), 4 Pt (2 at 2.75 and 2 at 2.77 Å) and 5 Pd (4 at 2.79 and 1 at 3.04 Å)", "Pt": "4 Al (2 at 2.51 and 2 at 3.04 Å), 8 Pd (2 at 2.75, 2 at 2.77 and 4 at 2.81 Å) and 1 Pt at 3.01 Å", "Al": "4 Pt (2 at 2.51 and 2 at 3.04 Å) and 8 Pd (2 at 2.51, 4 at 2.70 and 2 at 3.07 Å) [distorted cuboctahedron]"}, "shortest_distances_of_other_pairs_Å": {"Al–Al": 3.79}, "lowest_mixture_of_other_formulas": [{"formula": "Pd5Al", "space_group": "Pnma", "share_of_atoms": 0.429, "formation_energy_eV_per_atom": -0.463, "structure_is_from": "the Materials Project"}, {"formula": "PdPtAl", "space_group": "Pnma", "share_of_atoms": 0.429, "formation_energy_eV_per_atom": -0.899, "structure_is_from": "our own calculations"}, {"formula": "Pt3Al", "space_group": "P4/mbm", "share_of_atoms": 0.143, "formation_energy_eV_per_atom": -0.736, "structure_is_from": "the Materials Project"}], "energy_above_that_mixture_meV_per_atom": 15}, "structure": {"cell": {"a": 7.587, "b": 7.693, "c": 8.023}, "sites": [["Pd", "8f", 0.25, 0.25, 0.25], ["Pd", "8h", 0, 0.1979, 0], ["Pt", "8g", 0.3016, 0, 0], ["Al", "8i", 0, 0, 0.2493]], "relaxed_in": "r²SCAN", "before_relaxation": {"source": "a calculated one from the Alexandria database", "space_group": "Fmmm", "cell": {"a": 7.645, "b": 7.731, "c": 8.13}, "sites": [["Pd", "8f", 0.25, 0.25, 0.25], ["Pd", "8h", 0, 0.1972, 0], ["Pt", "8g", 0.3022, 0, 0], ["Al", "8i", 0, 0, 0.2499]]}}, "notes_on_the_results": {"notes": ["The relaxed crystal is itself among the listed phases, one from Alexandria.", "No lower state came from starting with parallel or opposed spins."]}, "run_times": {"relaxation_and_ground_state": ["The learned potential PET-MAD, first guess at the structure, which DFT may not use (8 atoms): 16 s on 4 vCPUs (AMD EPYC).", "Our DFT code, r²SCAN single point, 10 runs (8 atoms): from 10 s (300 k-points, light settings) to 44 s (7×7×7 k-mesh, spin-polarised, light settings) on 4 vCPUs (Intel Xeon), summing to 3.6 min.", "Our DFT code, r²SCAN single point, 4 runs (16 atoms, 150 k-points, spin-polarised, light settings): 8 to 11 s each on 16 vCPUs, summing to 40 s.", "Our DFT code, r²SCAN relaxation, 2 runs (8 atoms): 9 s (7×7×7 k-mesh, 7 steps) and 17 s (9×9×9 k-mesh, 5 steps) on 16 vCPUs.", "Our DFT code, r²SCAN single point with band energies (8 atoms, 384 k-points, bands at 280 k-points): 9 s on 16 vCPUs (Intel Xeon).", "Our DFT code, r²SCAN single point with density of states (8 atoms, 6×6×6 k-mesh, 12×12×12 k-mesh for the density of states): 9 s on 16 vCPUs (AMD EPYC).", "Our DFT code, r²SCAN+SOC single point with density of states (8 atoms, 6×6×6 k-mesh, 12×12×12 k-mesh for the density of states): 26 s on 16 vCPUs (Intel Xeon).", "Together these used 45 vCPU-minutes."]}}